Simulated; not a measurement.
{"formula": "PuSnBr5", "space_group": "P-1", "property": "magnetic ground state among collinear orders", "method": {"name": "r²SCAN+rVV10", "program": "dft", "known_error": "On compounds of Ce, Yb and the actinides in our tests, it told rightly whether a magnet has a net moment or is an antiferromagnet in 29 of 41, and gave moments to 30 of 43 that have no magnetic order. Its competing phases and elements may have used any of our builds. Put on one zero, their energies agreed within 0.13 meV per atom in nine of ten, but about one magnetic run in fifty ended in another state."}, "notes": ["The moments are spins alone, and a site's is that within a sphere whose radius is about 0.4 of its atom's shortest bond.", "A label such as Br1 counts that element's sites, in the structure's order.", "A partly filled 5f shell has several states in r²SCAN, and a calculation can end in one that is up to 0.1 eV per atom above the lowest, with another gap and another ranking of the magnetic orders.", "The moments on plutonium are the spins alone, without the orbital moment, which opposes the spin and is usually as large or larger. The real moments on plutonium, and their order, may be quite different, or they may vanish. With five 5f electrons plutonium's real moment is about 1 μB at most, and with six it is zero, so a larger spin here doesn't mean a larger real moment.", "r²SCAN puts the filled 5f levels of plutonium too high and the empty ones too low, so the real gap may be much wider than r²SCAN's, as it was by 1.5 to 2 eV in our tests of three dioxides."], "caution": "Some of these results are doubtful; see the notes after them.", "structure": {"cell": {"a": 4.431, "b": 7.749, "c": 13.317, "alpha": 89.45, "beta": 88.9, "gamma": 89.86}, "sites": [["Pu", "2i", 0.2494, 0.4291, 0.347], ["Sn", "2i", 0.3466, 0.9246, 0.8554], ["Br", "2i", 0.2466, 0.3567, 0.7182], ["Br", "2i", 0.2512, 0.6883, 0.5163], ["Br", "2i", 0.2522, 0.8414, 0.0707], ["Br", "2i", 0.2587, 0.3622, 0.1294], ["Br", "2i", 0.2658, 0.0593, 0.3307]], "relaxed_in": "r²SCAN+rVV10", "starting_structure": "a calculated one from the Alexandria database"}, "values": {"magnetic_order": "ferromagnetic", "kind_of_order_is_decided_in_this_method": false, "net_moment_μB_per_formula_unit": 5.0, "magnetisation_T": 0.25, "site_moments_μB": {"Pu": 4.8, "Br1": -0.04, "Br2": -0.03}, "list_of_orders": [{"order": "spins opposed in none of the Pu–Pu pairs at 4.43 Å, none at 4.74 Å, none at 7.75 Å and all at 9.52 Å", "energy_meV_per_magnetic_atom": -0.5}, {"order": "spins opposed in none of the Pu–Pu pairs at 4.43 Å, none at 4.74 Å, all at 7.75 Å and none at 9.52 Å", "energy_meV_per_magnetic_atom": -0.3}, {"order": "spins opposed in none of the Pu–Pu pairs at 4.43 Å, none at 4.74 Å, all at 7.75 Å and all at 9.52 Å", "energy_meV_per_magnetic_atom": -0.1}, {"order": "parallel spins", "energy_meV_per_magnetic_atom": 0}, {"order": "spins opposed in all of the Pu–Pu pairs at 4.43 Å, none at 4.74 Å, none at 7.75 Å and none at 9.52 Å", "energy_meV_per_magnetic_atom": 3.2}]}, "ground_state": {"method": "r²SCAN+rVV10", "program": "dft", "energy_above_hull_meV_per_atom": null}, "notes_on_the_results": {"notes": ["By their coarse meshes of k-points, the list's energies can be several meV off.", "The crystal's relaxation began in space group P2_1/m with 14 atoms in the primitive cell, and didn't keep that symmetry.", "The magnetic order is undecided, since the lowest states are too close to rank with confidence. One of them has opposed spins and no net moment, and the values are for another.", "This is the lowest state found from 17 collinear starts. The list's distances and energies, per Pu, are from rougher runs with fewer k-points, on the structure relaxed from parallel spins. With the full k-points, and relaxed only where that promised a gain, the best other state lies within 0.1 meV per Pu of it. In the rougher runs, an opposed order at +1.5 meV per Pu has a gap in r²SCAN+rVV10 that is 0.10 eV wider than parallel spins'. The list leaves out further states.", "The crystal's relaxation moved far from the starting structure.", "The f electrons can settle in several states here, and a plain start needn't reach the lowest. So after a first relaxation and search of the magnetic orders, the DFT code searched for it, on coarse settings and with no symmetry imposed. The r²SCAN+rVV10 structure and order were then found again, starting from that search's orbitals. A lower state may still exist, as in a larger cell. The starts and orders that this record tells of are the second search's. Each search of the orbitals was also tried with a negligible U, of 10⁻⁶ eV, which can change where it ends. The crystal isn't compared with competing phases, since their orbitals weren't searched in that way. The ground state wasn't run with spin–orbit coupling."]}}